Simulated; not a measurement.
{"formula": "Sr5In3", "space_group": "I4/mcm", "property": "surface energy and work function", "of": {"face": "(1 0 1)", "termination": "half a plane of Sr, with Sr at 0.25 Å and In at 0.88 Å beneath it as cut"}, "method": {"name": "r²SCAN on a slab", "program": "dft", "known_error": "In our r²SCAN tests on four faces of Fe and Ni, work functions were 0.25 to 1.0 eV too low, and Fe's mean surface energy matched measurement; other magnets' are untested."}, "notes": ["Those differ slightly, which adds to the error of any difference between the runs, and can by itself fail a check.", "The slab was started in the crystal's magnetic order, and no other was tried at the face.", "The surface stress is rough: in our test on one face of a metal, it went from 0.8 to 1.9 N/m with the mesh and the thickness.", "The cut leaves half of one plane on each side, and a face that ends in a whole plane can have very different values.", "The cut breaks 13.4 Sr–In (3.54 to 4.13 Å), 9.7 Sr–Sr (3.92 to 4.40 Å) and 1.2 In–In (2.82 Å) bonds per nm², for the two new faces together.", "The slab is bare and stoichiometric. A learned potential (PET-OMat) chose its cut and starting positions, from which r²SCAN relaxed it. A reconstruction may have been missed, and no other thickness was tried."], "caution": "The crystal's structure or ground state is in some doubt; see the notes after the results.", "structure": {"cell": {"a": 8.778, "c": 16.511}, "sites": [["Sr", "4c", 0, 0, 0], ["Sr", "16l", 0.1772, 0.6772, 0.1446], ["In", "4a", 0, 0, 0.25], ["In", "8h", 0.3865, 0.8865, 0]], "relaxed_in": "r²SCAN", "starting_structure": "a measured one from the Crystallography Open Database", "slab": {"atoms": 64, "thickness_A": 15.5, "surface_cell": {"a": 10.33, "b": 16.15, "gamma": 100.2}}}, "values": {"surface_energy_J_per_m2": 0.58, "work_function_eV": 2.56, "tensile_surface_stress_averaged_over_directions_N_per_m": 0.4, "outer_atoms_move_out_from_slab_middle_A": {"Sr": -0.26}}, "ground_state": {"method": "r²SCAN", "program": "dft", "energy_above_hull_meV_per_atom": 9, "magnetic_order": "ferromagnetic", "kind_of_order_is_decided_in_this_method": false}, "notes_on_the_results": {"notes": ["Another cut of this face gives 0.59 J/m², as the mean of its two sides.", "The remaining notes are on the crystal's structure and ground state.", "The magnetic order is undecided, since a rougher run with opposed spins, which are slight within the atomic spheres, ended near or below parallel spins and wasn't followed up. DFT often gives a metal weak moments that the real one lacks, so this one's may not be real."]}, "run_times": {"this_property": ["The learned potential PET-OMat, first guess at the structure, which DFT may not use (16 atoms): 13 s on 4 vCPUs (AMD EPYC).", "The learned potential PET-OMat, screening and relaxations of candidate slabs, 3 runs (at most 96 atoms): from 61 s (1 face) to 7.1 min (14 faces) on 16 vCPUs, summing to 9.7 min.", "r²SCAN relaxation in a fixed cell, 5 runs (spin-polarised, cell with vacuum): from 2.7 min (32 atoms, 25 k-points, 5 steps) to 22 min (32 atoms, 20 k-points, 7 steps) on 16 vCPUs (AMD EPYC), summing to 54 min.", "r²SCAN relaxation in a fixed cell (64 atoms, 12 k-points, spin-polarised, cell with vacuum, 8 steps): 18 min on 32 vCPUs (AMD EPYC).", "r²SCAN single point, 7 runs (spin-polarised): from 2.2 min (32 atoms, 49 k-points, cell with vacuum) to 17 min (32 atoms, 42 k-points, cell with vacuum) on 16 vCPUs (AMD EPYC), summing to 43 min.", "r²SCAN single point (64 atoms, 24 k-points, spin-polarised, cell with vacuum): 12 min on 32 vCPUs (AMD EPYC).", "r²SCAN single point, with its SCF unconverged (48 atoms, 30 k-points, spin-polarised, cell with vacuum): 2.6 h on 16 vCPUs (AMD EPYC).", "r²SCAN single point (48 atoms, 30 k-points, spin-polarised, cell with vacuum): 68 min on 32 vCPUs (AMD EPYC).", "r²SCAN single point (48 atoms, 30 k-points, spin-polarised, cell with vacuum): 3.5 h on 16 vCPUs (AMD EPYC).", "Together these used 178 vCPU-hours.", "These runs were for 6 cuts of its faces together."]}}